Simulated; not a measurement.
{"material": "amorphous SiO₂/largely crystalline HfO₂ with an oxide layer of 75% Ti and 25% C", "family": "dipole layers between amorphous silica and largely crystalline hafnia", "design": {"dopant": "Ti", "codopant": "C", "share": 25}, "added_cations_1e14_per_cm2": {"C": 1.81, "Ti": 5.44}, "method": "Learned potentials made this structure. NEP89 quenched the two films, and PET-MAD relaxed them, and then, with every mass set to 25 u, melted the middle of the stack at 5000 K, held it at 3200 K for 4.5 ps, cooled it to 1400 K in 9 ps and then to 100 K, and relaxed it. r²SCAN at 500 eV (PAW, Γ point, dipole correction) then relaxed it for up to 12 steps, towards 0.12 eV/Å. Atoms tagged 0 stayed where the potentials put them, and those tagged 2 moved as one body. The undoped stacks' and crystalline oxides' values were calculated beforehand in the DFT code, with the same PAW files. A threshold shift is the vacuum step of a blank, which is the same stack with a layer of HfO₂, less this stack's. In trials with C alone, no chain of bonds joined the silica to the hafnia in 12 of 16 cells. The shift of such a cell is that of two separate faces with the oxide between them, and not of a bonded gate stack. About half of the carbon was free CO₂.", "check_against_measurements": "This method missed its check: for six elements, differences between mean shifts were 0.32 V off, where 0.25 was allowed and predicting no change gives 0.44. That supports a large change's direction, and not its size. The other quantities are unchecked. No measured shift was compared for C. Measured with Ti alone, in other stacks: about +0.25 V for 1 nm of its oxide (Maeng et al., Applied Physics Letters 96, 082905, 2010).", "limits": "There is no silicon channel, gate metal or fixed charge, and the layer was put at the interface by hand. The potentials have no explicit long-range electrostatics. PET-MAD's energies favour large dipoles more than r²SCAN's do, so it probably exaggerates differences between layers. The slab's free faces can set its gap. The melt's height is fixed by an assumed volume for each oxide, which the added thickness mostly repeats.", "note": "This is one small glass. Its step scatters from glass to glass by 0.6 to 1.2 V, depending on the layer, so only the mean of many is a prediction. A state's shares are as the DFT code divides it among the atoms, and another division would give other shares.", "zero_of_the_shifts": "The blank only adds HfO₂ to HfO₂, which should shift nothing, yet its vacuum step lies 0.26 ± 0.05 V from that of the stack with no layer, for an unknown cause. So the zero of these shifts is unsure by about that much, and those from the blank were mostly more negative than the measured ones. This layer's mean shift is negative from the blank and positive from the stack with no layer, so the calculation doesn't show which way it moves a threshold.", "threshold_shift_of_all_cells_V": {"mean": -0.143, "standard_error": 0.059, "cells": 124, "mean_from_the_stack_with_no_layer": 0.131}, "r2SCAN": {"vacuum_step_hafnia_less_silica_eV": -1.358, "slab_gap_eV": 3.039, "highest_filled_state_shares": {"Si": 0.0, "O": 0.96, "Hf": 0.04, "Ti": 0.0, "C": 0.0}, "lowest_empty_state_shares": {"Si": 0.0, "O": 0.19, "Hf": 0.05, "Ti": 0.76, "C": 0.0}, "threshold_shift_V": -0.663, "largest_force_left_eV_per_angstrom": 1.001, "dopants": {"C": {"effective_coordination_number": 1.99, "oxygen_bond_angstrom": 1.158, "share_of_its_oxygens_on_Si": 0.0, "share_of_its_oxygens_on_Hf": 0.25}, "Ti": {"effective_coordination_number": 4.39, "oxygen_bond_angstrom": 1.879, "share_of_its_oxygens_on_Si": 0.15, "share_of_its_oxygens_on_Hf": 0.81}}, "Si_O_Si_bridges": 45, "oxygens_on_one_Si": 6, "O_O_bonds": 0}, "structure_from_the_learned_potentials": {"cell_angstrom": [10.5, 10.5, 29.0], "elements": "Si O O Si O O Si O O O O O O O O O O O Si Si O Si O O O O Si Si O O Si O O Si Si O Si O Si Si O O O O Si Si O O O O O O O Si Si O O O Si Si Si O O Si O O O Si O O O Si O Hf Hf O Hf O O O Hf O O Hf O O O O O O Hf Hf Hf O O O O Hf O Hf Hf O O Hf Hf O O Hf O Hf Hf O Hf O Hf O Hf O O O O O Hf O O Hf O O O Hf O O O O O O O O O O O Hf O Hf O O Ti O Ti O O O O O O O O O C O C Ti O Ti O O Ti Ti", "tags": "110110010111001001101111011001000100010100000111100100100011011010001010111222122112212221121211222211121221122221121111221122121121211221221112111111111111111111111111", "positions_angstrom": [[4.457, 9.865, 11.432], [3.509, 6.871, 9.56], [6.627, 9.704, 5.322], [10.132, 0.69, 11.121], [7.432, 6.399, 12.112], [6.718, 4.893, 7.516], [4.509, 2.993, 8.229], [5.893, 2.898, 9.054], [7.6, 8.615, 7.614], [0.842, 0.871, 12.212], [6.826, 2.191, 13.817], [7.522, 9.356, 10.289], [5.556, 5.339, 5.179], [1.045, 4.351, 5.84], [4.316, 9.91, 9.813], [8.348, 3.036, 8.179], [1.243, 9.675, 5.453], [5.099, 5.798, 11.3], [1.049, 6.03, 11.155], [0.204, 8.68, 6.229], [4.109, 8.295, 11.768], [7.528, 9.828, 11.85], [3.445, 0.492, 12.031], [0.941, 7.374, 10.212], [4.457, 6.346, 7.298], [5.097, 2.093, 18.24], [3.841, 6.808, 11.14], [7.862, 9.688, 6.399], [9.864, 2.401, 6.142], [0.764, 4.646, 10.326], [4.021, 10.445, 8.339], [7.293, 3.114, 5.731], [2.915, 6.08, 5.206], [0.879, 3.092, 9.817], [3.371, 5.82, 8.361], [4.822, 3.277, 6.65], [7.117, 3.914, 8.76], [8.677, 0.507, 11.847], [1.555, 5.878, 6.095], [6.64, 5.983, 10.8], [3.652, 4.265, 8.778], [3.831, 10.454, 5.218], [1.917, 5.953, 7.676], [3.85, 1.557, 8.428], [6.113, 4.17, 6.177], [2.276, 1.638, 12.009], [6.569, 7.083, 9.596], [7.379, 4.697, 10.132], [5.938, 10.221, 12.037], [1.891, 1.73, 6.071], [5.171, 9.845, 7.357], [2.179, 2.415, 10.566], [8.015, 0.734, 6.887], [0.844, 2.901, 6.576], [10.439, 6.298, 14.061], [9.223, 9.119, 5.721], [2.683, 10.059, 7.503], [0.941, 3.118, 8.189], [0.017, 8.449, 9.395], [7.654, 8.194, 9.174], [2.395, 0.167, 6.016], [0.114, 6.026, 12.464], [7.997, 8.852, 13.098], [8.362, 2.306, 6.708], [10.45, 9.852, 10.227], [4.749, 7.971, 5.299], [0.517, 7.113, 5.838], [4.431, 6.442, 5.684], [9.139, 7.599, 9.374], [0.293, 8.938, 7.836], [10.159, 2.078, 10.247], [5.069, 9.499, 5.758], [2.951, 5.439, 18.61], [6.492, 2.1, 19.71], [9.17, 3.764, 18.36], [3.652, 9.128, 22.002], [4.77, 7.38, 22.291], [6.135, 0.377, 23.763], [2.658, 2.564, 18.617], [3.651, 5.634, 22.002], [4.767, 0.379, 22.288], [7.582, 7.429, 19.774], [2.234, 0.372, 19.82], [7.433, 9.123, 23.391], [3.652, 2.131, 22.0], [3.325, 6.926, 16.658], [8.903, 5.626, 22.002], [6.179, 2.123, 21.804], [8.577, 0.373, 23.813], [0.459, 4.439, 17.532], [7.332, 6.566, 14.054], [2.184, 9.127, 23.395], [9.128, 7.548, 18.205], [3.328, 3.881, 23.814], [5.025, 0.336, 20.196], [3.436, 4.378, 15.802], [8.577, 3.872, 23.812], [4.767, 3.882, 22.288], [8.582, 7.375, 23.819], [7.43, 2.122, 23.389], [3.787, 0.542, 18.478], [1.127, 5.423, 14.902], [5.491, 4.682, 17.728], [2.182, 2.129, 23.39], [6.48, 8.857, 16.442], [0.886, 3.88, 23.764], [8.904, 9.123, 22.002], [1.016, 9.173, 19.681], [5.002, 7.315, 20.062], [10.021, 7.375, 22.294], [10.017, 3.874, 22.289], [0.933, 9.118, 21.811], [7.432, 5.624, 23.391], [10.192, 0.419, 20.179], [6.354, 9.111, 19.7], [3.334, 7.382, 23.821], [1.07, 2.082, 19.735], [5.778, 7.051, 17.686], [4.91, 3.905, 20.143], [7.566, 0.316, 20.048], [6.18, 9.121, 21.807], [6.14, 7.375, 23.765], [0.859, 0.728, 16.514], [7.448, 10.149, 15.383], [6.136, 3.878, 23.763], [2.182, 5.63, 23.394], [10.427, 1.762, 18.034], [0.929, 2.123, 21.806], [7.483, 3.908, 19.73], [5.007, 5.81, 16.06], [6.18, 5.625, 21.806], [2.694, 8.399, 18.996], [0.93, 5.623, 21.809], [10.207, 3.594, 20.055], [10.363, 9.656, 17.991], [3.328, 0.381, 23.813], [8.902, 2.122, 21.999], [10.35, 7.88, 14.35], [0.89, 7.374, 23.77], [0.886, 0.379, 23.764], [8.017, 1.951, 18.255], [6.568, 5.734, 19.429], [10.198, 7.677, 19.957], [10.018, 0.374, 22.289], [0.44, 7.04, 17.346], [1.338, 2.444, 15.604], [3.813, 7.142, 18.456], [10.174, 10.475, 15.172], [2.156, 3.7, 14.706], [2.62, 0.081, 16.933], [8.755, 3.316, 16.016], [7.85, 9.3, 18.142], [9.022, 5.654, 14.491], [5.747, 7.588, 15.071], [2.555, 6.082, 11.801], [2.539, 2.789, 13.149], [5.221, 9.598, 17.966], [9.555, 3.029, 13.861], [5.952, 1.843, 14.489], [8.282, 7.842, 16.046], [9.142, 3.216, 14.915], [8.986, 9.192, 14.761], [8.384, 5.648, 18.149], [1.522, 5.736, 16.974], [6.236, 5.1, 14.691], [5.066, 1.506, 15.16], [8.922, 0.376, 18.72], [4.062, 3.826, 18.564]]}, "structure_after_r2SCAN": {"cell_angstrom": [10.5, 10.5, 29.0], "elements": "Si O O Si O O Si O O O O O O O O O O O Si Si O Si O O O O Si Si O O Si O O Si Si O Si O Si Si O O O O Si Si O O O O O O O Si Si O O O Si Si Si O O Si O O O Si O O O Si O Hf Hf O Hf O O O Hf O O Hf O O O O O O Hf Hf Hf O O O O Hf O Hf Hf O O Hf Hf O O Hf O Hf Hf O Hf O Hf O Hf O O O O O Hf O O Hf O O O Hf O O O O O O O O O O O Hf O Hf O O Ti O Ti O O O O O O O O O C O C Ti O Ti O O Ti Ti", "tags": "110110010111001001101111011001000100010100000111100100100011011010001010111222122112212221121211222211121221122221121111221122121121211221221112111111111111111111111111", "positions_angstrom": [[4.354, 9.878, 11.406], [3.482, 6.862, 9.569], [6.627, 9.704, 5.322], [10.04, 0.81, 11.051], [7.404, 6.463, 12.081], [6.718, 4.893, 7.516], [4.509, 2.993, 8.229], [5.894, 2.899, 9.051], [7.6, 8.615, 7.614], [0.732, 0.943, 12.164], [6.092, 1.943, 13.75], [7.352, 9.505, 10.125], [5.556, 5.339, 5.179], [1.045, 4.351, 5.84], [4.236, 9.88, 9.8], [8.348, 3.036, 8.179], [1.243, 9.675, 5.453], [5.064, 5.827, 11.316], [1.014, 6.101, 11.087], [0.204, 8.68, 6.229], [4.052, 8.316, 11.773], [7.404, 9.992, 11.66], [3.323, 0.477, 12.012], [0.931, 7.478, 10.199], [4.457, 6.346, 7.298], [4.571, 2.217, 17.708], [3.798, 6.827, 11.147], [7.862, 9.688, 6.399], [9.864, 2.401, 6.142], [0.826, 4.726, 10.235], [4.021, 10.445, 8.339], [7.293, 3.114, 5.731], [2.915, 6.08, 5.206], [0.874, 3.156, 9.795], [3.371, 5.82, 8.361], [4.822, 3.277, 6.65], [7.117, 3.914, 8.76], [8.536, 0.669, 11.664], [1.555, 5.878, 6.095], [6.605, 6.012, 10.791], [3.652, 4.265, 8.778], [3.831, 10.454, 5.218], [1.917, 5.953, 7.676], [3.85, 1.557, 8.428], [6.113, 4.17, 6.177], [2.189, 1.65, 11.968], [6.53, 7.114, 9.591], [7.34, 4.724, 10.126], [5.824, 10.326, 11.952], [1.891, 1.73, 6.071], [5.171, 9.845, 7.357], [2.146, 2.43, 10.534], [8.015, 0.734, 6.887], [0.844, 2.901, 6.576], [10.203, 6.27, 13.872], [9.223, 9.119, 5.721], [2.683, 10.059, 7.503], [0.941, 3.118, 8.189], [-0.025, 8.536, 9.4], [7.599, 8.236, 9.166], [2.395, 0.167, 6.016], [-0.036, 6.016, 12.294], [7.884, 8.973, 12.838], [8.362, 2.306, 6.708], [10.383, 9.974, 10.168], [4.749, 7.971, 5.299], [0.517, 7.113, 5.838], [4.431, 6.442, 5.684], [9.089, 7.702, 9.468], [0.293, 8.938, 7.836], [10.104, 2.224, 10.238], [5.069, 9.499, 5.758], [2.344, 5.504, 18.291], [5.915, 2.161, 19.265], [8.609, 3.795, 17.946], [3.085, 9.184, 21.547], [4.202, 7.436, 21.836], [5.567, 0.433, 23.308], [2.114, 2.644, 18.224], [3.084, 5.69, 21.548], [4.2, 0.435, 21.833], [7.056, 7.501, 19.398], [1.666, 0.423, 19.334], [6.866, 9.178, 22.937], [3.085, 2.187, 21.546], [2.83, 6.928, 16.297], [8.335, 5.682, 21.548], [5.612, 2.179, 21.35], [8.01, 0.429, 23.359], [-0.104, 4.483, 17.17], [7.145, 6.55, 14.025], [1.617, 9.183, 22.941], [8.552, 7.554, 17.803], [2.761, 3.937, 23.36], [4.473, 0.442, 19.744], [3.12, 4.259, 15.796], [8.01, 3.927, 23.358], [4.2, 3.938, 21.834], [8.015, 7.431, 23.365], [6.862, 2.178, 22.934], [3.257, 0.653, 18.054], [0.923, 5.455, 14.696], [4.931, 5.034, 17.531], [1.614, 2.185, 22.936], [5.991, 9.049, 15.999], [0.318, 3.936, 23.31], [8.337, 9.178, 21.547], [0.458, 9.225, 19.219], [4.485, 7.35, 19.633], [9.454, 7.43, 21.839], [9.45, 3.93, 21.834], [0.366, 9.174, 21.357], [6.865, 5.68, 22.937], [9.638, 0.459, 19.728], [5.822, 9.163, 19.237], [2.766, 7.438, 23.367], [0.506, 2.137, 19.298], [5.32, 7.345, 17.226], [4.336, 3.874, 19.691], [7.015, 0.372, 19.611], [5.613, 9.177, 21.353], [5.573, 7.431, 23.31], [0.374, 0.775, 16.131], [7.317, 10.255, 15.176], [5.568, 3.934, 23.308], [1.614, 5.686, 22.94], [9.859, 1.824, 17.614], [0.362, 2.179, 21.352], [6.948, 3.928, 19.354], [4.609, 6.028, 15.753], [5.613, 5.681, 21.352], [2.167, 8.43, 18.59], [0.363, 5.679, 21.354], [9.643, 3.639, 19.629], [9.86, 9.756, 17.506], [2.761, 0.437, 23.358], [8.334, 2.178, 21.544], [10.05, 7.842, 14.166], [0.323, 7.43, 23.315], [0.319, 0.435, 23.309], [7.428, 1.998, 17.822], [6.078, 5.772, 19.152], [9.64, 7.755, 19.537], [9.451, 0.43, 21.835], [-0.075, 7.117, 17.044], [0.842, 2.544, 15.291], [3.28, 7.158, 18.102], [9.98, 10.528, 14.612], [1.891, 3.721, 14.568], [2.164, 0.192, 16.471], [8.249, 3.239, 15.652], [7.336, 9.339, 17.733], [8.838, 5.56, 14.343], [5.374, 7.682, 14.649], [2.487, 6.146, 11.819], [2.484, 2.786, 13.102], [4.754, 9.787, 17.549], [8.839, 2.945, 13.429], [5.44, 1.172, 14.29], [7.81, 7.826, 15.682], [8.555, 3.143, 14.525], [8.757, 9.236, 14.47], [7.816, 5.677, 17.773], [1.005, 5.788, 16.749], [5.989, 5.139, 14.643], [4.734, 0.42, 14.837], [8.359, 0.439, 18.276], [3.515, 3.885, 18.057]]}, "run_times": ["melt and quench of 2 cells with the learned potential PET-MAD, 64 runs (168 atoms): 2,254 to 6,858 s each on 4 vCPUs (AMD EPYC, Intel Xeon).", "r²SCAN relaxation, 124 runs (168 atoms): 97 to 1,110 s each on 16 vCPUs (AMD EPYC, Intel Xeon).", "HSE06 single point, 4 runs (168 atoms): 434 to 783 s each on 16 vCPUs (AMD EPYC, Intel Xeon)."]}